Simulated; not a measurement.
{"formula": "Hg3ZrSe2Br6", "space_group": "P2_1/c", "property": "electric field gradients and quadrupole couplings", "method": {"name": "r²SCAN+rVV10", "program": "dft", "known_error": "These runs use's own PAW data, which differ from the ground state's."}, "notes": ["The gradients are for atoms at rest. Vzz is the tensor's principal value of largest size. A coupling is the size of eQVzz/h, for the isotope's tabulated quadrupole moment Q (Stone, IAEA, INDC(NDS)-0833, 2021). A site's number counts its element's sites in the structure's order.", "Spin–orbit coupling is left out, which can move the gradients at and beside Hg. In our tests it moved some heavy elements' by next to nothing, and Bi's in Bi₂Se₃ by over half.", "The remaining notes are on the crystal's structure and ground state.", "The gap of a halide in r²SCAN+rVV10 is typically 25 to 35% too narrow, by our tests."], "structure": {"cell": {"a": 6.949, "b": 7.567, "c": 13.576, "beta": 92.65}, "sites": [["Hg", "2a", 0, 0, 0], ["Hg", "4e", 0.0067, 0.1931, 0.2645], ["Zr", "2d", 0.5, 0, 0.5], ["Se", "4e", 0.1702, 0.5451, 0.6687], ["Br", "4e", 0.1724, 0.6456, 0.9378], ["Br", "4e", 0.3557, 0.0547, 0.6729], ["Br", "4e", 0.3688, 0.1953, 0.9342]], "relaxed_in": "r²SCAN+rVV10", "starting_structure": "a measured one from the Crystallography Open Database"}, "values": {"sites": {"Hg1": {"Vzz_1e21_V_per_m2": -48.5, "asymmetry": 0.02, "Vzz_axis": "towards a neighbouring Se", "isotope": "201Hg", "quadrupole_coupling_size_MHz": 454, "highest_NQR_line_MHz": 227}, "Hg2": {"Vzz_1e21_V_per_m2": -57.1, "asymmetry": 0.08, "Vzz_axis": "towards a neighbouring Se", "isotope": "201Hg", "quadrupole_coupling_size_MHz": 534, "highest_NQR_line_MHz": 267}, "Zr": {"Vzz_1e21_V_per_m2": 1.91, "asymmetry": 0.24, "isotope": "91Zr", "quadrupole_coupling_size_MHz": 8.11, "highest_NQR_line_MHz": 2.41}, "Se": {"Vzz_1e21_V_per_m2": -15.5, "asymmetry": 0.17}, "Br1": {"Vzz_1e21_V_per_m2": 14.1, "asymmetry": 0.63, "isotope": "79Br", "quadrupole_coupling_size_MHz": 106, "highest_NQR_line_MHz": 56.2}, "Br2": {"Vzz_1e21_V_per_m2": 13.5, "asymmetry": 0.33, "isotope": "79Br", "quadrupole_coupling_size_MHz": 101, "highest_NQR_line_MHz": 51.3}, "Br3": {"Vzz_1e21_V_per_m2": 12.8, "asymmetry": 0.13, "isotope": "79Br", "quadrupole_coupling_size_MHz": 95.5, "highest_NQR_line_MHz": 47.9}}}, "ground_state": {"method": "r²SCAN+rVV10", "program": "dft", "energy_above_hull_meV_per_atom": 0, "magnetic_order": "none"}, "notes_on_the_results": {"notes": ["We haven't compared a gradient at Hg1 and Hg2 with measurement, so the known error doesn't cover it."]}, "run_times": {"this_property": ["r²SCAN+rVV10 single point with electric field gradients (24 atoms, 75 k-points): 78 s on 4 vCPUs (Intel Xeon)."]}}